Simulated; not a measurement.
{"formula": "Fe6Si", "space_group": "R-3m", "property": "optical response and colour of a metal", "method": {"name": "r²SCAN", "program": "dft", "known_error": "In our tests on 21 metals, its reflectance near 633 nm missed the measured one by 4 percentage points in the median, but by 19 to 28 in copper, TiN and AuAl₂, and in an earlier test by 38 in VN."}, "notes": ["The spectrum is that of independent particles, without local fields or spin–orbit coupling. The free electrons' damping isn't calculated, but taken as 0.1 eV. The transitions between bands are smeared by 0.1 eV, and their lifetimes, which would smooth peaks and dips, are left out.", "A reflectance is a flat surface's at normal incidence, and the colour is that of its mirror reflection in daylight. They and ε are means over polarisations. The film is free-standing and has that mean ε, and the sunlight is AM1.5G. The sphere is far smaller than the wavelength, and a value for a range is a mean over photon energy.", "These are the figures of the magnetic order that is given, and can change much with that order. The plasma energy and colour can be far off if the moments are false.", "The lowest plasmon is taken as the first energy at which ε₁ rises through zero with an ε₂ under 2, or under 5 if that zero is sharp. The strongest peak of energy loss can lie far higher. Over 8 eV ε₁ often grazes zero, so the plasmon can be many eV wide, and another zero could have counted. Its energy hasn't been tested against measurement.", "The remaining notes are on the crystal's structure and ground state.", "r²SCAN puts the magnetic metals Cr, Fe and Co too low in energy beside many of their compounds, so one that has been made can seem unstable, most of all where that element is among its competing phases.", "r²SCAN can give a metal moments that are too large, or that the real one lacks, and can choose the wrong order."], "structure": {"cell": {"a": 4.026, "c": 17.177}, "sites": [["Fe", "6c", 0, 0, 0.1437], ["Fe", "6c", 0, 0, 0.285], ["Fe", "6c", 0, 0, 0.4267], ["Si", "3a", 0, 0, 0]], "relaxed_in": "r²SCAN", "starting_structure": "a guess, made by putting other elements into another crystal's structure, and relaxing or resizing it with learned potentials"}, "values": {"unscreened_plasma_energy_of_free_electrons_eV": 5.43, "least_unscreened_plasma_energy_over_polarisations_eV": 4.72, "polarisation_of_plasmon_and_onset": "across c", "lowest_plasmon_eV": 17.84, "interband_onset_eV": null, "reflectance_percent": {"450 nm": 50, "550 nm": 52, "633 nm": 56, "650 nm": 56}, "permittivity_at_633_nm": {"ε1": -3.1, "ε2": 19}, "interband_ε2": {"0.5 eV": 60, "0.75 eV": 41, "1 eV": 30, "1.25 eV": 25, "1.5 eV": 21, "2 eV": 18, "3 eV": 14, "5 eV": 6.3}, "plasmonic_quality_−ε1/ε2_at_633_nm": 0.17, "colour_CIELAB": {"L*": 78, "a*": 1, "b*": 3, "C*": 3}, "sunlight_absorbed_by_an_opaque_piece_percent": 38, "daylight_through_a_10_nm_film_percent": 26, "width_of_hyperbolic_range_eV": 0.0, "absorption_of_a_small_sphere_in_water_um2_per_um3": {"400 to 700 nm": 16, "700 to 1350 nm": 5.5}, "mean_interband_ε2_from_800_to_2500_nm": 33}, "ground_state": {"method": "r²SCAN", "program": "dft", "energy_above_hull_meV_per_atom": 3, "magnetic_order": "ferromagnetic"}, "notes_on_the_results": {"notes": ["The free electrons' plasma energy is 5.43 eV (5.7 across c and 4.7 along c). The plasmon is given for light polarised across c, where the crystal conducts best. That polarisation's ε₁ first rises through zero at 2.37 eV, but with an ε₂ of 16 that is too damped to count as a plasmon. The lowest zero that is sharp, or has little loss, is the plasmon at 17.84 eV.", "For light polarised across c, the ε₂ of the transitions between bands is already over 1 at 0.3 eV, the lowest energy that is looked at, so no onset is given. A clear window, in which it stays under 1 just above the plasmon, is looked for only where the plasmon lies under 5 eV.", "At 633 nm, depending on the polarisation, it reflects 54% across c and 59% along c, a contrast of 4 points by the unrounded values.", "The absorption of a small sphere of it in water has no strong, clear peak between 0.5 and 5 eV, but rises to 83 μm² per μm³ by 5 eV. The sphere's plasmon needs ε₁ near −3.5 and a small ε₂.", "From 2.87 eV to 3.69 eV, ε₁ is negative for one polarisation and positive for another, and that is the widest of several such stretches. But to count as hyperbolic it has to be larger in size than ε₂ in both, and no such range is 0.05 eV wide. Within that stretch it comes nearest at 3.43 eV, where ε is −0.95 + 13i across c and 1.0 + 14i along c."]}, "run_times": {"this_property": ["r²SCAN single point with independent-particle optics (7 atoms, 1,323 k-points, 57 empty bands, spin-polarised): 30 min on 4 vCPUs (AMD EPYC)."]}}